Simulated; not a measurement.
{"formula": "LaPd6Cu6", "space_group": "Immm", "property": "optical response and colour of a metal", "method": {"name": "r²SCAN", "program": "dft", "known_error": "In our tests on 21 metals, its reflectance near 633 nm missed the measured one by 4 percentage points in the median, but by 19 to 28 in copper, TiN and AuAl₂, and in an earlier test by 38 in VN."}, "notes": ["The spectrum is that of independent particles, without local fields or spin–orbit coupling. The free electrons' damping isn't calculated, but taken as 0.1 eV. The transitions between bands are smeared by 0.1 eV, and their lifetimes, which would smooth peaks and dips, are left out.", "A reflectance is a flat surface's at normal incidence, and the colour is that of its mirror reflection in daylight. They and ε are means over polarisations. The film is free-standing and has that mean ε, and the sunlight is AM1.5G. The sphere is far smaller than the wavelength, and a value for a range is a mean over photon energy.", "r²SCAN puts the filled d bands of Cu too high, so any transitions from them begin too low, in a true metal by some tenths of an eV. r²SCAN misplaces the f levels of La, so the transitions from or to them are unreliable.", "The lowest plasmon is taken as the first energy at which ε₁ rises through zero with an ε₂ under 2, or under 5 if that zero is sharp. The strongest peak of energy loss can lie far higher."], "structure": {"cell": {"a": 4.982, "b": 8.616, "c": 8.84}, "sites": [["La", "2a", 0, 0, 0], ["Pd", "4g", 0, 0.3446, 0], ["Pd", "4h", 0, 0.3022, 0.5], ["Pd", "4i", 0, 0, 0.348], ["Cu", "4j", 0.5, 0, 0.239], ["Cu", "8k", 0.25, 0.25, 0.25]], "relaxed_in": "r²SCAN", "starting_structure": "a calculated one from the Alexandria database"}, "values": {"unscreened_plasma_energy_of_free_electrons_eV": 4.01, "least_unscreened_plasma_energy_over_polarisations_eV": 3.64, "polarisation_of_plasmon_and_onset": "along a", "lowest_plasmon_eV": 7.96, "interband_onset_eV": null, "reflectance_percent": {"450 nm": 52, "550 nm": 54, "633 nm": 58, "650 nm": 59}, "permittivity_at_633_nm": {"ε1": -4.5, "ε2": 19}, "interband_ε2": {"0.5 eV": 99, "0.75 eV": 44, "1 eV": 24, "1.25 eV": 24, "1.5 eV": 26, "2 eV": 18, "3 eV": 15, "5 eV": 5.7}, "plasmonic_quality_−ε1/ε2_at_633_nm": 0.24, "colour_CIELAB": {"L*": 79, "a*": 2, "b*": 2, "C*": 3}, "sunlight_absorbed_by_an_opaque_piece_percent": 39, "daylight_through_a_10_nm_film_percent": 26, "width_of_hyperbolic_range_eV": 0.0, "absorption_of_a_small_sphere_in_water_um2_per_um3": {"400 to 700 nm": 16, "700 to 1350 nm": 5.5}, "mean_interband_ε2_from_800_to_2500_nm": 36}, "ground_state": {"method": "r²SCAN", "program": "dft", "energy_above_hull_meV_per_atom": 0, "magnetic_order": "none"}, "notes_on_the_results": {"notes": ["The free electrons' plasma energy is 4.01 eV (4.5 along a, 3.6 along b and 3.9 along c). The plasmon is given for light polarised along a, where the crystal conducts best. That polarisation's ε₁ first rises through zero at 2.31 eV, but with an ε₂ of 15 that is too damped to count as a plasmon. The lowest zero that is sharp, or has little loss, is the plasmon at 7.96 eV. By axis, the lowest plasmons are: 7.96 eV (a zero at 2.31 eV is too damped) along a, none under 8 eV (a zero at 1.19 eV is too damped) along b and 7.67 eV along c.", "For light polarised along a, the ε₂ of the transitions between bands is already over 1 at 0.3 eV, the lowest energy that is looked at, so no onset is given. A clear window, in which it stays under 1 just above the plasmon, is looked for only where the plasmon lies under 5 eV.", "At 633 nm, depending on the polarisation, it reflects 55% along a, 59% along b and 60% along c, a contrast of 5 points.", "The absorption of a small sphere of it in water has no strong, clear peak between 0.5 and 5 eV, but rises to 92 μm² per μm³ by 5 eV. The sphere's plasmon needs ε₁ near −3.5 and a small ε₂.", "From 1.19 eV to 1.61 eV, ε₁ is negative for one polarisation and positive for another, and that is the widest of several such stretches. But to count as hyperbolic it has to be larger in size than ε₂ in both, and no such range is 0.05 eV wide. Within that stretch it comes nearest at 1.38 eV, where ε is −2.8 + 18i along a, 2.7 + 28i along b and −7.9 + 35i along c."]}, "run_times": {"this_property": ["r²SCAN single point with independent-particle optics (13 atoms, 320 k-points, 101 empty bands, k·p interpolation between the k-points): 50 min on 16 vCPUs (AMD EPYC)."]}}